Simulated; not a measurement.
{"formula": "Sr3BiN", "space_group": "Pm-3m", "property": "refractive index and optical absorption", "method": {"name": "r²SCAN+rVV10 by independent particles, moved to HSE06's gap, without excitons, local fields, phonons or spin–orbit coupling", "program": "dft", "known_error": "In our tests on 54 crystals with direct gaps over 1.2 eV, it missed the refractive index measured below the gap by 3% on average, while Abbe numbers were about a quarter too high, and absorption near the edge was often only half the measured."}, "notes": ["If p, d or f levels of Bi form a band edge, spin–orbit coupling mixes them, which can brighten a weak or forbidden transition, though not one that parity forbids.", "The onsets share the error of HSE06's gap. In our tests on 56 compounds of Tl, Pb or Bi, HSE06 without spin–orbit coupling missed the measured gap by 0.5 eV on average, and was usually too wide.", "The remaining notes are on the crystal's structure and ground state.", "The ground state's two gaps alone don't show whether spin–orbit coupling has inverted the bands.", "Without spin–orbit coupling, the gap in r²SCAN+rVV10 of a compound of Pb, Bi or Po can be far wider than the real one, as it is in PbTe and Bi₂Te₃.", "With spin–orbit coupling a gap in r²SCAN+rVV10 is usually too narrow, unless the bands are inverted, so it needn't be nearer the real one than the gap without."], "caution": "Some of these results are doubtful; see the notes after them.", "structure": {"cell": {"a": 5.199}, "sites": [["Sr", "3c", 0, 0.5, 0.5], ["Bi", "1a", 0, 0, 0], ["N", "1b", 0.5, 0.5, 0.5]], "relaxed_in": "r²SCAN+rVV10", "starting_structure": "a calculated one from the Materials Project"}, "values": {"refractive_index_at_long_wavelengths": 2.93, "electronic_permittivity": 8.6, "refractive_index_at_589_nm": 3.57, "abbe_number": null, "onset_of_direct_absorption_at_1_per_μm_eV": 0.97, "onset_above_band_gap_eV": 0.05, "onset_of_direct_absorption_at_10_per_μm_eV": 2.06, "direct_absorption_at_589_nm_per_μm": 13, "efficiency_of_an_ideal_solar_cell_0.5_μm_thick_by_direct_absorption_percent": 28.0}, "measured": ["The measured optical gap is 0.89 eV, at an unstated temperature, by diffuse reflectance, on a powder, taken here to be of the form with space group Pm-3m (Gäbler et al., Zeitschrift für anorganische und allgemeine Chemie, 2004).", "A measured optical gap includes the effect of vibrations, which usually narrow it, by as much as 1 eV in the widest gaps. The exciton's binding lowers it too, and only some calculations include that. It can lie above a calculated one where the gap is indirect or forbidden, or where it is read from a Tauc plot, which depends on the kind of transition that is assumed."], "ground_state": {"method": "r²SCAN+rVV10", "program": "dft", "energy_above_hull_meV_per_atom": 0, "magnetic_order": "none"}, "notes_on_the_results": {"notes": ["Every transition is moved up by 0.38 eV, which makes the least direct gap 0.92 eV, as in HSE06. That is also its band gap.", "The transition across r²SCAN+rVV10's least direct gap, at Γ, is weak: its Kane energy 2|p|²/m is 0.73 eV, as a mean over polarisations. Several states lie at each end, and the Kane energy is summed over those at one end. The first transition at that point whose mean Kane energy is 1 eV or more lies 0.49 eV higher.", "Up to 8 eV, the mean ε₂, smoothed, has peaks of 14 at 4.6 eV, 3.7 at 6.5 eV and 3.7 at 7.6 eV.", "Light of 589 nm lies above the direct gap, so the index there is the real part of a complex one, which we haven't tested and which can change fast with the wavelength. The index doesn't rise from 656 nm to 486, where it is 3.38 and 3.34, so it has no Abbe number.", "Sunlight (AM1.5G) offers 52.1 mA/cm² above the band gap of 0.92 eV, of which a film 500 nm thick on a mirror, with no reflection at its front, absorbs 48.1. With only the radiative loss of a perfect absorber with that gap, a film's efficiency would be 28.0%.", "Spin–orbit coupling, which is left out, narrows the least direct gap by 0.34 eV, and may move the onsets by as much. A solar cell's efficiency could be far from this one.", "Spin–orbit coupling may invert these bands, which would make this spectrum's edge false.", "The remaining notes are on the crystal's structure and ground state.", "Learned potentials relaxed some other structures of this formula and put them higher, and DFT didn't calculate them, so one may still be lower."]}, "run_times": {"this_property": ["HSE06 single point (5 atoms, 108 k-points): 10 s on 16 vCPUs (AMD EPYC).", "r²SCAN+rVV10 single point with independent-particle optics, 2 runs (5 atoms, 256 k-points): 5 s (1 k-point for the optics, 24 empty bands) and 85 s (41 empty bands) on 4 vCPUs.", "Together these used 8.7 vCPU-minutes."]}}